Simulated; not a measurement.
{"formula": "Sr2Sn", "space_group": "Pnma", "property": "spin–orbit splittings at the band edges", "method": {"name": "r²SCAN with spin–orbit coupling", "program": "dft", "known_error": "In our tests on 11 semiconductors with no atom heavier than tellurium, r²SCAN's split-off energies were typically 5% under the measured ones (in Carrier and Wei, arXiv:cond-mat/0403409), while its gaps are usually too narrow, and its spin splittings have had only one test against measurement (Sakano et al., arXiv:1205.3005)."}, "notes": ["The bands, and so the gap, were made self-consistent with spin–orbit coupling, with no atom moved.", "The crystal has an inversion, which with time reversal keeps every level twofold, so no band's spins are split."], "caution": "The crystal's structure or ground state is in some doubt; see the notes after the results.", "structure": {"cell": {"a": 8.462, "b": 5.377, "c": 10.102}, "sites": [["Sr", "4c", 0.0205, 0.25, 0.1793], ["Sr", "4c", 0.1544, 0.25, 0.5745], ["Sn", "4c", 0.2518, 0.25, 0.8941]], "relaxed_in": "r²SCAN", "starting_structure": "a measured one from the Crystallography Open Database"}, "values": {"r²SCAN_gap_without_the_coupling_eV": 0.52, "r²SCAN_gap_with_the_coupling_eV": 0.5, "valence_top_at": "Γ", "conduction_bottom_at": "Γ", "valence_spin_splitting_meV": 0, "valence_spin_splitting_coefficient_α_eV_Å": 0, "conduction_spin_splitting_meV": 0, "conduction_spin_splitting_coefficient_α_eV_Å": 0}, "ground_state": {"method": "r²SCAN", "program": "dft", "energy_above_hull_meV_per_atom": 0, "magnetic_order": "none"}, "notes_on_the_results": {"notes": ["Without the coupling, neither edge is a threefold level that lies clear of the other bands, so no split-off energy is given.", "The remaining notes are on the crystal's structure and ground state.", "Learned potentials relaxed some other structures of this formula and put them higher, and DFT didn't calculate them, so one may still be lower.", "At its size, the gap in r²SCAN is typically 20 to 40% too narrow, by our tests, and can be under half the real one."]}, "run_times": {"this_property": ["r²SCAN+SOC single point with band energies (12 atoms, 32 k-points, with a search for the band edges over many further k-points): 24 s on 16 vCPUs (AMD EPYC)."]}}